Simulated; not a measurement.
{"formula": "LiMnPuO6", "space_group": "P-31c", "property": "electric field gradients and quadrupole couplings", "method": {"name": "r²SCAN+U (U = 1.7 eV on Mn and 1 eV on Pu)", "program": "dft", "known_error": "In our tests on 74 crystals, none a known magnet or with a U, 83 quadrupole couplings lay typically 10% from the measured ones, but small ones can be far off, and in four salts with nearly degenerate d orbitals Fe's Mössbauer splittings were mostly 1.6 to 3 times too large."}, "notes": ["The gradients are for atoms at rest. Vzz is the tensor's principal value of largest size. A coupling is the size of eQVzz/h, for the isotope's tabulated quadrupole moment Q (Stone, IAEA, INDC(NDS)-0833, 2021).", "Spin–orbit coupling is left out, which can move the gradients at and beside Pu. In our tests it moved some heavy elements' by next to nothing, and Bi's in Bi₂Se₃ by over half.", "The gradients are those of the magnetic state, whose order, uneven filling of the orbitals or slight distortion can give a site a gradient or an asymmetry that the structure's symmetry forbids. Where it makes a site's atoms differ, the largest is given. An NQR line leaves out the hyperfine field of that order, which would split it.", "The remaining notes are on the crystal's structure and ground state.", "In our tests on oxides, the gap in r²SCAN with a U missed measured ones by 0.5 eV on average, and was about as often too wide as too narrow.", "With spin–orbit coupling a gap in r²SCAN+U is usually too narrow, so it needn't be nearer the real one than the gap without.", "r²SCAN+U can choose the wrong magnetic order, or give one to a crystal that really has none."], "caution": "The crystal's structure or ground state is in some doubt; see the notes after the results.", "structure": {"cell": {"a": 5.132, "c": 9.169}, "sites": [["Li", "2b", 0, 0, 0], ["Mn", "2c", "1/3", "2/3", 0.25], ["Pu", "2d", "2/3", "1/3", 0.25], ["O", "12i", 0.0149, 0.3643, 0.1376]], "relaxed_in": "r²SCAN+U (U = 1.7 eV on Mn and 1 eV on Pu)", "starting_structure": "a calculated one from the Alexandria database"}, "values": {"sites": {"Li": {"Vzz_1e21_V_per_m2": -0.008, "asymmetry": 0.0, "isotope": "7Li", "quadrupole_coupling_size_MHz": 0.0074, "highest_NQR_line_MHz": 0.0037}, "Mn": {"Vzz_1e21_V_per_m2": -0.37, "asymmetry": 0.0, "Vzz_axis": "along c", "isotope": "55Mn", "quadrupole_coupling_size_MHz": 2.98, "highest_NQR_line_MHz": 0.894}, "Pu": {"Vzz_1e21_V_per_m2": null}, "O": {"Vzz_1e21_V_per_m2": -6.79, "asymmetry": 0.64, "isotope": "17O", "quadrupole_coupling_size_MHz": 4.2, "highest_NQR_line_MHz": 1.18}}}, "ground_state": {"method": "r²SCAN+U", "program": "dft", "energy_above_hull_meV_per_atom": 206, "magnetic_order": "ferromagnetic"}, "notes_on_the_results": {"notes": ["In 10²¹ V/m², Vzz comes out as +30.5 (asymmetry 0.00) at Pu. That isn't given as a value, since the f shell may be partly filled, and this calculation can't be relied on for which of its orbitals are filled.", "By Löwdin's projections, Mn's d orbitals hold 5.01 electrons, and dxy + dx²−y² − (dxz + dyz)/2 − dz² is −0.01, with z along the axis of Vzz. These counts move charge from anions to cations, so they compare only between sites with like neighbours, and to about 0.03 electron. A positive imbalance makes Vzz more positive, but uneven p orbitals, which aren't counted, often outweigh it.", "The remaining notes are on the crystal's structure and ground state.", "The ground state's moments on plutonium are the spins alone, without the orbital moments that spin–orbit coupling brings. The real moments on plutonium, and their order, may be quite different, or they may vanish.", "The electrons with a U may settle in several states, and this is the lowest that a search found in this cell."]}, "run_times": {"this_property": ["r²SCAN+U single point with electric field gradients (18 atoms, 256 k-points, spin-polarised): 20 s on 16 vCPUs (Intel Xeon).", "r²SCAN+U single point (18 atoms, 256 k-points, spin-polarised): 44 s on 16 vCPUs (Intel Xeon).", "Together these used 17 vCPU-minutes."]}}